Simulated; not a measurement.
{"formula": "Sc11Ge10", "space_group": "I4/mmm", "property": "vacancy", "of": {"defect": "Sc vacancy", "site": ["Sc", "16n", 0, 0.3282, 0.3984], "charge": 0}, "method": {"name": "r²SCAN supercell, relaxed in a fixed cell", "program": "dft", "known_error": "In 25 pure metals the vacancy's energy was 0.3 eV from the measured one on average and up to 1.1 eV off; no alloy or metallic compound was checked, and of magnetic compounds only two oxides, whose O vacancies were 0.3 and 0.9 eV too high."}, "notes": ["It is in a supercell of 84 atoms that repeats every 10.3 Å.", "In the compound the chemical potential of Sc is at most its element's, and wherever it is lower, the vacancy costs less by as much.", "An element's sites are numbered in the order in which the structure lists them."], "values": {"formation_energy_with_its_atom_put_in_its_element_eV": 2.47, "the_same_with_no_atom_moved_eV": 2.79, "element_as": "hcp Sc (space group P6_3/mmc, ferromagnetic in r²SCAN, unlike the real metal; the moments lower it by about 40 meV per atom)", "change_of_net_moment_muB": 0.0}, "structure": {"cell": {"a": 10.276, "c": 15.308}, "sites": [["Sc", "4e", 0, 0, 0.3372], ["Sc", "8h", 0.1762, 0.1762, 0], ["Sc", "16n", 0, 0.2521, 0.1895], ["Sc", "16n", 0, 0.3282, 0.3984], ["Ge", "4d", 0, 0.5, 0.25], ["Ge", "4e", 0, 0, 0.1158], ["Ge", "8h", 0.3754, 0.3754, 0], ["Ge", "8i", 0.3564, 0, 0], ["Ge", "16m", 0.2069, 0.2069, 0.3213]], "relaxed_in": "r²SCAN", "starting_structure": "a calculated one from the Materials Project"}, "ground_state": {"method": "r²SCAN", "program": "dft", "energy_above_hull_meV_per_atom": 17, "magnetic_order": "none"}, "notes_on_the_results": {"notes": ["Of the sites that DFT relaxed, the cheapest is Sc4.", "Relaxing moves the nearest atoms: 7 Ge by between 0.15 Å inwards and 0.10 Å outwards; 1 Sc by 0.08 Å inwards.", "A learned potential (PET-OMat) gave DFT its first guesses, and found no other low minimum by pushing the atoms around this vacancy. Also relaxed: Sc1, 0.08 eV higher (its largest move is Ge's 0.15 Å); Sc2, 0.32 eV higher (its largest move is Ge's 0.30 Å); Sc3, 0.67 eV higher (its largest move is Ge's 0.18 Å). Part of that comparison is only on the relaxation's coarser k-points."]}, "run_times": {"this_property": ["The learned potential PET-OMat, relaxations of a supercell with a vacancy (83 atoms, 4 defect positions): 65 s on 16 vCPUs (Intel Xeon).", "r²SCAN relaxation in a fixed cell, 6 runs (18 k-points): from 1.9 min (83 atoms, 4 steps) to 3.3 min (83 atoms, 7 steps) on 16 vCPUs (AMD EPYC), summing to 15 min.", "r²SCAN single point, 18 runs: from 12 s (42 atoms, 36 k-points) to 7.2 min (83 atoms, 18 k-points, spin-polarised) on 16 vCPUs, summing to 66 min.", "Together these used 22 vCPU-hours.", "Its runs, timed or not, include those on the perfect crystal, but not any shared ones behind its element's energy."]}}